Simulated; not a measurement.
{"formula": "LiBa2As2", "space_group": "C2/m", "property": "band gap", "method": {"name": "HSE06, without phonons or spin–orbit coupling, but for the values that name the coupling", "program": "dft", "known_error": "In our tests on 150 semiconductors to which it gave 1 to 4 eV, HSE06 missed the measured gap by 0.3 eV on average, and was up to about 1 eV too narrow in ionic ones."}, "notes": ["Coordinates of k are in the reciprocal axes of the conventional cell."], "structure": {"cell": {"a": 11.872, "b": 4.523, "c": 11.506, "beta": 110.13}, "sites": [["Li", "4i", 0.0863, 0, 0.3293], ["Ba", "4i", 0.1918, 0, 0.6485], ["Ba", "4i", 0.4113, 0, 0.0877], ["As", "4i", 0.1553, 0, 0.1457], ["As", "4i", 0.4558, 0, 0.5843]], "relaxed_in": "r²SCAN+rVV10", "starting_structure": "a calculated one from the Alexandria database"}, "values": {"band_gap_eV": 1.18, "gap_type": "indirect, but nearly direct", "valence_top_at": "zone-boundary point k = (1, 0, 0)", "conduction_bottom_at": "zone-boundary point k = (0.5, 0.5, 0)", "least_direct_gap_eV": 1.21, "least_direct_gap_at": "zone-boundary point k = (1, 0, 0)", "band_gap_with_spin_orbit_eV": 1.18}, "ground_state": {"method": "r²SCAN+rVV10", "program": "dft", "energy_above_hull_meV_per_atom": 51, "band_gap_eV": 0.89, "magnetic_order": "none"}, "notes_on_the_results": {"notes": ["Spin–orbit coupling doesn't change the gap in r²SCAN on this structure, and so is taken not to change HSE06's."]}, "run_times": {"this_property": ["HSE06 single point with band energies (10 atoms, 54 k-points, bands at 5 k-points): 29 s on 16 vCPUs (Intel Xeon).", "r²SCAN single point, 2 runs (10 atoms): 7 s (36 k-points) and 15 s (128 k-points) on 4 vCPUs (Intel Xeon).", "r²SCAN single point with band energies (10 atoms, 98 k-points, bands at 132 k-points): 11 s on 16 vCPUs (Intel Xeon).", "r²SCAN single point with band energies (10 atoms, 98 k-points, bands at 29 k-points): 23 s on 4 vCPUs (Intel Xeon).", "r²SCAN+SOC single point with band energies (10 atoms, 48 k-points, with a search for the band edges over many further k-points): 21 s on 16 vCPUs (Intel Xeon).", "Together these used 19 vCPU-minutes.", "Of these, the runs added for a study of the band edges with spin–orbit coupling (methods run: r²SCAN, r²SCAN+SOC) used 12 vCPU-minutes.", "A calculation may also rest on runs that weren't added for it."]}}